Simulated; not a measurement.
{"formula": "CaBr2·6H2O", "space_group": "P321", "property": "Bader charges", "method": {"name": "r²SCAN+rVV10, with Bader's analysis of the density", "program": "our DFT code", "known_error": "In our tests on over 100 crystals, our DFT code's and VASP's mean charges of an element differed by 0.01 e in the median, and by about 0.3 e at most, in perchlorates, where our DFT code's match a calculation with all the electrons."}, "notes": ["A Bader charge is not an oxidation state: in a salt it's usually smaller, and in an alloy it also counts how the atoms share the space.", "Our own script averages the atoms' charges, and gives any maximum of the density on a bond between two like atoms of a non-metal or metalloid to those atoms.", "The remaining notes are on the crystal's structure and ground state.", "The gap in r²SCAN+rVV10 is typically 20 to 30% too narrow, by our tests."], "values": {"mean_charges_e": {"Ca": 1.7, "O": -1.25, "H": 0.6, "Br": -0.72}, "mean_basin_volumes_Å3": {"Ca": 11.8, "O": 17.0, "H": 2.2, "Br": 38.2}}, "structure": {"cell": {"a": 8.053, "c": 3.903}, "sites": [["Ca", "1a", 0, 0, 0], ["O", "3e", 0.3015, 0, 0], ["O", "3f", 0.7952, 0, 0.5], ["H", "6g", 0.0968, 0.4229, 0.0984], ["H", "6g", 0.1097, 0.7759, 0.5286], ["Br", "2d", "1/3", "2/3", 0.4447]], "relaxed_in": "r²SCAN+rVV10", "starting_structure": "a measured one from the Crystallography Open Database"}, "ground_state": {"method": "r²SCAN+rVV10", "program": "our DFT code", "energy_above_hull_meV_per_atom": 0, "magnetic_order": "none"}, "notes_on_the_results": {"notes": ["The remaining notes are on the crystal's structure and ground state.", "Its volume ends 5% smaller than in the measured structure from which it began. The calculation leaves out thermal and zero-point expansion."]}, "run_times": {"this_property": ["Our DFT code, r²SCAN+rVV10 single point with Bader charges (21 atoms, 250 k-points): 9 s on 16 vCPUs (AMD EPYC)."]}}